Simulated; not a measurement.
{"formula": "NdNiO2", "space_group": "P4/mmm", "property": "orbital make-up of the electronic states", "method": {"name": "r²SCAN+U (U = 2.4 eV on Ni), with Löwdin's projections of the states", "program": "our DFT code", "known_error": "In our tests on eleven compounds of Cr to Ni, VASP's U, which acts on other orbitals than our DFT code's, gave the d states 1 to 9 points more of the valence edge, in one made the lowest empty state another band's, and moved the d states' centre up by up to 0.4 eV and the anion's p down by up to 0.6 in the five where those were compared, while another choice of orbitals often changes a share by 10 to 60% of itself."}, "notes": ["Our DFT code projects the states on free atoms' orbitals, made orthogonal by Löwdin's method, and our own script averages over energy, so counts and shares are approximate.", "A shell's centre is the mean energy of the middle 80% of its filled states, over all its element's atoms, and its marks are the means around their 10% and 90% points. Its count includes its share of the bonds, so a formally empty shell has one too.", "What a shell has below the lowest energy that is counted, as in the 2s bands of N, O and F, is left out, so its count can be short.", "Energies are from the Fermi level, and states are counted down to −12 eV. A shell may have gaps between its marks, so its centre is a mean and needn't be a level. Weight in a distant band can pull a mark far out, and the centre too.", "The U lowers the filled states of the shell that it acts on and raises the empty ones, so these figures depend on its size.", "Densities of states are of both spins, and are converged to about 5%, except beside narrow peaks and in dips. Those at the Fermi level are averaged over about 0.1 eV, so beside a steep edge they take in its tail.", "The rest of the states lies in shells that aren't named, such as most elements' outer s, or in no orbital, as between the atoms. Most metals' empty p shells aren't projected on, so their neighbours' counts and shares take in part of that weight.", "The d shell of Nd is wide enough to take in part of the neighbours' states, so its weight in the filled states and at the Fermi level can be too high.", "The remaining notes are on the crystal's structure and ground state.", "Nd is calculated as trivalent, with its 4f electrons held in the core, so their moment and levels are left out. Its PAW file is pslibrary's, regenerated with an added f projector that was set by agreement with VASP.", "r²SCAN+U can choose the wrong magnetic order, or give one to a crystal that really has none."], "caution": "The crystal's structure or ground state is in some doubt; see the notes after the results.", "structure": {"cell": {"a": 3.948, "c": 3.251}, "sites": [["Nd", "1a", 0, 0, 0], ["Ni", "1d", 0.5, 0.5, 0.5], ["O", "2e", 0, 0.5, 0.5]], "relaxed_in": "r²SCAN+U (U = 2.4 eV on Ni)", "starting_structure": "a measured one from the Crystallography Open Database"}, "values": {"filled_shells": {"Nd 5d": {"electrons_per_atom": 1.4, "centre_eV": -4.88, "lower_mark_eV": -6.9, "upper_mark_eV": -1.6}, "Ni 3d": {"electrons_per_atom": 8.6, "centre_eV": -2.85, "lower_mark_eV": -5.9, "upper_mark_eV": -1.6}, "O 2p": {"electrons_per_atom": 5.0, "centre_eV": -5.14, "lower_mark_eV": -6.9, "upper_mark_eV": -2.5}}, "states_at_the_fermi_level_per_eV_per_atom": 0.13, "mean_states_per_eV_per_atom_in_ranges_from_the_fermi_level": {"−1.5 to 0 eV": 0.17, "−0.3 to 0 eV": 0.098, "0 to 0.3 eV": 0.13, "0 to 1.5 eV": 0.15}, "shares_at_the_fermi_level_percent": {"Ni 3d": 63, "Nd 5d": 27, "O 2p": 4, "the rest": 5}, "states_at_the_fermi_level_per_eV_per_atom_of_its_element": {"Nd 5d": 0.14, "Ni 3d": 0.33, "O 2p": 0.011}}, "ground_state": {"method": "r²SCAN+U", "program": "our DFT code", "energy_above_hull_meV_per_atom": 254, "magnetic_order_without_4f_moments": "antiferromagnetic"}, "notes_on_the_results": {"notes": ["Within 1.5 eV of the Fermi level the density of states, per eV and atom and averaged over about 0.1 eV, is highest (0.88) at the lower end of that range. Within 1.5 eV of the Fermi level it is lowest (0.072) at −0.45 eV.", "The remaining notes are on the crystal's structure and ground state.", "The lowest calculated mixture of competing phases rests on the fitted energy of Ni, with which that metal's compounds are usually off by 0.1 eV for each of its atoms, and seldom by over 0.3. Alloys and other metal-rich compounds of Ni are left out in r²SCAN+U, and one of them might lower the mixture.", "The electrons with a U may settle in several states, and this is the lowest that a search found in this cell.", "The crystal comes out as a metal with its U, which suits insulators: a U favours moments, and an order of charges or orbitals that would open a gap can be missed."]}, "run_times": {"this_property": ["Our DFT code, r²SCAN+U single point with density of states (8 atoms, 539 k-points, 2,880-point k-mesh for the density of states, spin-polarised): 31 s on 16 vCPUs (AMD EPYC)."]}}